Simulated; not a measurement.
{"formula": "ScNbC", "space_group": "Pmmn", "property": "relaxed structure and formation energy", "method": {"name": "r²SCAN", "program": "dft", "known_error": "On alloys and other crystals with few anions or none in our tests, it missed measured formation enthalpies by 0.05 eV per atom and volumes by 1.5% on average. Its competing phases and elements may have used any of our builds. Put on one zero, their energies agreed within 0.13 meV per atom in nine of ten, but about one magnetic run in fifty ended in another state."}, "notes": ["A learned potential took the relaxation's first steps, and DFT finished it. No distortion of lower symmetry was looked for, except any that an order of spins or orbitals brings, so the crystal may be unstable against one.", "The hull is built from a list of measured and predicted phases of these elements, in the same method. Most of those were relaxed by a learned potential and then loosely by DFT, which in a few left the potential's cell as it was.", "In our tests the cohesive energies of 22 transition metals missed by 0.4 eV per atom on average, and a compound carries its elements' errors in proportion.", "The states at the Fermi level are averaged over about 0.1 eV.", "The formation energy is relative to hcp Sc (ferromagnetic in r²SCAN, unlike the real metal; the moments lower that metal by about 40 meV per Sc atom), bcc Nb and graphite.", "Our list of phases has no other structure of this formula, so none was compared."], "values": {"formation_energy_eV_per_atom": -0.609, "energy_above_hull_meV_per_atom": 0, "cohesive_energy_eV_per_atom": 6.63, "band_gap_eV": 0.0, "states_at_fermi_level_per_eV_per_atom": 0.3, "unenhanced_sommerfeld_coefficient_mJ_per_K2_per_mol_of_atoms": 0.72, "density_g_per_cm3": 5.29, "volume_Å3_per_atom": 15.69, "magnetic_order": "none", "dimensions_of_bonding": 3, "is_polar": false, "nearest_neighbours_Å": {"Nb–C": 2.2, "Sc–C": 2.25}, "neighbours": {"Sc": "2 C at 2.25 Å (93° apart), 6 Nb (1 at 3.03, 4 at 3.23 and 1 at 3.55 Å) and 6 Sc (2 at 3.26 and 4 at 3.29 Å)", "Nb": "4 C (2 at 2.20 and 2 at 2.21 Å), 6 Nb (4 at 3.03 and 2 at 3.26 Å) and 6 Sc (1 at 3.03, 4 at 3.23 and 1 at 3.55 Å)", "C": "4 Nb (2 at 2.20 and 2 at 2.21 Å) and 2 Sc at 2.25 Å [CNb₄Sc₂ octahedron, angles 86 to 95°]"}, "lowest_mixture_of_other_formulas": [{"formula": "Sc2NbC2", "space_group": "P-3m1", "share_of_atoms": 0.833, "formation_energy_eV_per_atom": -0.716, "structure_is_from": "our own calculations"}, {"formula": "Nb", "share_of_atoms": 0.167}], "energy_above_that_mixture_meV_per_atom": -12}, "structure": {"origin_choice": 2, "cell": {"a": 3.262, "b": 4.386, "c": 6.579}, "sites": [["Sc", "2a", 0.25, 0.25, 0.1387], ["Nb", "2a", 0.25, 0.25, 0.5995], ["C", "2b", 0.25, 0.75, 0.6267]], "relaxed_in": "r²SCAN", "before_relaxation": {"source": "a calculated one from the Alexandria database", "space_group": "Pmmn", "origin_choice": 2, "cell": {"a": 3.271, "b": 4.41, "c": 6.569}, "sites": [["Sc", "2a", 0.25, 0.25, 0.1369], ["Nb", "2a", 0.25, 0.25, 0.6003], ["C", "2b", 0.25, 0.75, 0.628]]}}, "notes_on_the_results": {"notes": ["Through its 4 C, Nb shares edges with 4 Nb, and corners with 4 Nb (Nb–C–Nb 95 to 171°). That count leaves out Sc.", "The relaxed crystal is itself among the listed phases, one from Alexandria.", "No lower state came from starting with parallel spins."]}, "run_times": {"relaxation_and_ground_state": ["The learned potential PET-MAD, first guess at the structure, which DFT may not use (6 atoms): 11 s on 4 vCPUs (AMD EPYC).", "r²SCAN single point (6 atoms, 108 k-points, spin-polarised): 9 s on 4 vCPUs (Intel Xeon).", "r²SCAN relaxation (6 atoms, 384 k-points, 7 steps): 22 s on 4 vCPUs (Intel Xeon).", "r²SCAN single point, 4 runs (6 atoms): from 6 s (320 k-points, light settings) to 12 s (880 k-points) on 4 vCPUs (AMD EPYC), summing to 41 s.", "r²SCAN relaxation (6 atoms, 880 k-points, 4 steps): 9 s on 16 vCPUs (AMD EPYC).", "r²SCAN single point with band energies (6 atoms, 480 k-points, bands at 390 k-points): 7 s on 16 vCPUs (AMD EPYC).", "Together these used 9.8 vCPU-minutes."]}}